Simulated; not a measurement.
{"formula": "HgZnTe2", "space_group": "I-42d", "property": "electronic permittivity and Born charges", "method": {"name": "HSE06 perturbation theory, with the ions held, on the structure from r²SCAN+rVV10", "program": "dft", "known_error": "In our tests of HSE06 on 19 crystals without moments, the electronic permittivity was typically 2% from the measured one, and at worst 35% too low."}, "notes": ["The structure's stability wasn't tested in HSE06.", "The remaining notes are on the crystal's structure and ground state.", "The ground state's two gaps alone don't show whether spin–orbit coupling has inverted the bands.", "Without spin–orbit coupling, a narrow gap in r²SCAN+rVV10 of a compound of Sb, Te, Hg or Tl can be too wide as well as too narrow.", "With spin–orbit coupling a gap in r²SCAN+rVV10 is usually too narrow, unless the bands are inverted, so it needn't be nearer the real one than the gap without."], "caution": "Some of these results are doubtful; see the notes after them.", "structure": {"cell": {"a": 6.314, "c": 12.511}, "sites": [["Hg", "4a", 0, 0, 0], ["Zn", "4b", 0, 0, 0.5], ["Te", "8d", 0.2759, 0.25, 0.125]], "relaxed_in": "r²SCAN+rVV10", "starting_structure": "a calculated one from the Open Quantum Materials Database"}, "values": {"electronic_permittivity": null, "refractive_index": null, "principal_refractive_indices": null, "birefringence": null, "reflectance_below_the_gap": null, "electronic_polarisability_Å3_per_formula_unit": null, "electronic_permittivity_tensor": null, "born_charges_e": null}, "ground_state": {"method": "r²SCAN+rVV10", "program": "dft", "energy_above_hull_meV_per_atom": 3, "magnetic_order": "none"}, "notes_on_the_results": {"notes": ["The numbers that follow are only as calculated, and are too unsure to count as results. The response to a field didn't converge with the k-points of our usual mesh, and no finer one was run.", "Electronic permittivity ε∞, with the ions held: 8.50 in the plane of a and b and 8.33 along c, with a mean of 8.44. Well below the gap and above the vibrations, the mean gives a refractive index of 2.906, and the birefringence is 0.029, with the lower index for a field along c.", "Born charges in e, as means over directions: Hg +2.74, Zn +2.10, Te −2.42.", "Where the gap without exact exchange is narrow or closed, as it is here, HSE06's electronic permittivity can be far off.", "Spin–orbit coupling may invert the bands, and these values, which leave it out, could then be far off."]}, "run_times": {"this_property": ["HSE06 single point (8 atoms, 32 k-points): 58 s on 16 vCPUs (AMD EPYC).", "HSE06 DFPT permittivity and Born charges with their ground state (8 atoms, 32 k-points): 12 min on 16 vCPUs (AMD EPYC).", "Together these used 3.6 vCPU-hours."]}}